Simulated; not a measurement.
{"formula": "ZnSb2O6", "space_group": "P4_2/mnm", "property": "band gap under pressure", "method": {"name": "r²SCAN, from cells of slightly less and more volume with the shape and atoms relaxed, at 0 K", "program": "dft", "known_error": "In our tests of r²SCAN on nine mostly stiff crystals without moments, the gap's dE/d ln V was on average 1.0 eV from the measured one and its dE/dP 7 meV per GPa, though a soft crystal's error per GPa can be many times that."}, "notes": ["The slopes leave out spin–orbit coupling, which can change them.", "The remaining notes are on the crystal's structure and ground state.", "The gap of an oxide of Zn, Cd, In or tetravalent Sn in r²SCAN is often half the real one."], "caution": "Some of these results are doubtful; see the notes after them.", "structure": {"cell": {"a": 4.682, "c": 9.294}, "sites": [["Zn", "2a", 0, 0, 0], ["Sb", "4e", 0, 0, 0.3322], ["O", "4f", 0.3111, 0.3111, 0], ["O", "8j", 0.3007, 0.3007, 0.3267]], "relaxed_in": "r²SCAN", "starting_structure": "a measured one from the Crystallography Open Database"}, "values": {"gap_slope_with_pressure_meV_per_GPa": null, "gap_slope_with_log_volume_eV": null, "least_direct_gap_slope_with_log_volume_eV": -10.2, "hydrostatic_bulk_modulus_GPa": 194}, "ground_state": {"method": "r²SCAN", "program": "dft", "energy_above_hull_meV_per_atom": 0, "band_gap_eV": 1.65, "band_gap_with_spin_orbit_eV": 1.66, "magnetic_order": "none"}, "notes_on_the_results": {"notes": ["With 2% less and more volume (steps of 0.02 in ln V), and the shape and atoms relaxed, the pressure changes by +4.07 and −3.68 GPa, which is a bulk modulus of 194 GPa. Each 1% of volume changes a by 0.40% and c by 0.20%.", "The r²SCAN gap changes by +128 meV when squeezed and by −187 meV when stretched. Those make no single slope, as the top of the valence bands moves to another k-point when stretched. The squeezed side alone gives a dE/d ln V of −6.41 eV and the stretched side −9.37, and neither counts as a result.", "The least direct gap changes by +209 meV when squeezed and by −200 meV when stretched, so its dE/d ln V is −10.20 eV and its dE/dP is 52.7 meV per GPa."]}, "run_times": {"this_property": ["r²SCAN relaxation in a fixed cell, 3 runs (18 atoms, 192 k-points): from 15 s (2 steps) to 87 s (5 steps) on 4 vCPUs, summing to 2.7 min.", "r²SCAN relaxation in a fixed cell, 2 runs (18 atoms, 192 k-points): 5 s (1 step) and 9 s (3 steps) on 16 vCPUs (AMD EPYC).", "r²SCAN single point with band energies, 3 runs (18 atoms, 75 k-points): from 10 s (bands at 32 k-points) to 12 s (bands at 31 k-points) on 4 vCPUs (AMD EPYC), summing to 34 s.", "Together these used 17 vCPU-minutes."]}}